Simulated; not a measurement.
{"formula": "Fe2Rh3Zn", "space_group": "P4/mmm", "property": "optical response and colour of a metal", "method": {"name": "r²SCAN", "program": "dft", "known_error": "In our tests on 21 metals, its reflectance near 633 nm missed the measured one by 4 percentage points in the median, but by 19 to 28 in copper, TiN and AuAl₂, and in an earlier test by 38 in VN."}, "notes": ["The spectrum is that of independent particles, without local fields or spin–orbit coupling. The free electrons' damping isn't calculated, but taken as 0.1 eV. The transitions between bands are smeared by 0.1 eV, and their lifetimes, which would smooth peaks and dips, are left out.", "A reflectance is a flat surface's at normal incidence, and the colour is that of its mirror reflection in daylight. They and ε are means over polarisations. The film is free-standing and has that mean ε, and the sunlight is AM1.5G. The sphere is far smaller than the wavelength, and a value for a range is a mean over photon energy.", "These are the figures of the magnetic order that is given, and can change much with that order. The plasma energy and colour can be far off if the moments are false.", "The lowest plasmon is taken as the first energy at which ε₁ rises through zero with an ε₂ under 2, or under 5 if that zero is sharp.", "The remaining notes are on the crystal's structure and ground state.", "r²SCAN can give a metal moments that are too large, or that the real one lacks, and can choose the wrong order."], "caution": "The crystal's structure or ground state is in some doubt; see the notes after the results.", "structure": {"cell": {"a": 3.001, "c": 8.918}, "sites": [["Fe", "2g", 0, 0, 0.1707], ["Rh", "1c", 0.5, 0.5, 0], ["Rh", "2h", 0.5, 0.5, 0.3288], ["Zn", "1b", 0, 0, 0.5]], "relaxed_in": "r²SCAN", "starting_structure": "a calculated one from the Alexandria database"}, "values": {"unscreened_plasma_energy_of_free_electrons_eV": 4.86, "least_unscreened_plasma_energy_over_polarisations_eV": 4.31, "polarisation_of_plasmon_and_onset": "across c", "lowest_plasmon_eV": null, "interband_onset_eV": null, "reflectance_percent": {"450 nm": 60, "550 nm": 61, "633 nm": 59, "650 nm": 59}, "permittivity_at_633_nm": {"ε1": 6.6, "ε2": 34}, "interband_ε2": {"0.5 eV": 8.6, "0.75 eV": 11, "1 eV": 20, "1.25 eV": 26, "1.5 eV": 28, "2 eV": 33, "3 eV": 20, "5 eV": 6.1}, "colour_CIELAB": {"L*": 82, "a*": -1, "b*": 1, "C*": 1}, "sunlight_absorbed_by_an_opaque_piece_percent": 42, "daylight_through_a_10_nm_film_percent": 13, "width_of_hyperbolic_range_eV": 0.0, "absorption_of_a_small_sphere_in_water_um2_per_um3": {"400 to 700 nm": 9.8, "700 to 1350 nm": 3.6}, "mean_interband_ε2_from_800_to_2500_nm": 19}, "ground_state": {"method": "r²SCAN", "program": "dft", "energy_above_hull_meV_per_atom": 0, "magnetic_order": "ferromagnetic"}, "notes_on_the_results": {"notes": ["The free electrons' plasma energy is 4.86 eV (5.1 across c and 4.3 along c). The plasmon is given for light polarised across c, where the crystal conducts best. That polarisation's ε₁ first rises through zero at 0.81 eV, but with an ε₂ of 19 that is too damped to count as a plasmon. That polarisation has no plasmon up to 24 eV.", "Up to 8 eV, the mean ε₂ of the transitions between bands has a local peak of 35 at 1.8 eV. For light polarised across c, the ε₂ of the transitions between bands is already over 1 at 0.3 eV, the lowest energy that is looked at, so no onset is given.", "At 633 nm, by axis, ε is 10 + 31i across c and −0.68 + 40i along c. Depending on the polarisation, it reflects 57% across c and 64% along c, a contrast of 8 points by the unrounded values.", "The absorption of a small sphere of it in water has no strong, clear peak between 0.5 and 5 eV, but rises to 86 μm² per μm³ by 5 eV. The sphere's plasmon needs ε₁ near −3.5 and a small ε₂.", "From 1.95 eV to 2.32 eV, ε₁ is negative for one polarisation and positive for another, and that is the widest of several such stretches. But to count as hyperbolic it has to be larger in size than ε₂ in both, and no such range is 0.05 eV wide. Within that stretch it comes nearest at 2.12 eV, where ε is 7.6 + 34i across c and −2.7 + 31i along c.", "The remaining notes are on the crystal's structure and ground state.", "The ground state leaves out spin–orbit coupling, which is strong on Rh, and can change or remove the moments, and with them the order and any gap."]}, "run_times": {"this_property": ["r²SCAN single point with independent-particle optics (6 atoms, 1,024 k-points, 105 bands, k·p interpolation between the k-points, spin-polarised): 2.8 min on 4 vCPUs (AMD EPYC)."]}}